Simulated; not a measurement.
{"formula": "InAsSe3", "space_group": "Cmc2_1", "property": "point defect", "of": {"defect": "Se vacancy", "site": ["Se", "4a", 0, 0.0791, 0.3424]}, "method": {"name": "DD-RSH-CAM supercell at one k-point, with the atoms held where r²SCAN+rVV10 left them after a search in PBEsol, and corrected for its size", "program": "VASP 6.6.1, with our DFT code for the band gap and the permittivities, and pydefect 0.10.1 for the correction", "known_error": "Seven anion vacancies' levels were 0.2 eV from measured ones on average."}, "notes": ["Charges from +2 to −4 were calculated, in a supercell of 50 atoms whose images lie 10.1 Å apart. There, at one mean-value k-point, away from Γ, VASP relaxed 23 defect structures with PBEsol, and then, with r²SCAN+rVV10, the best at each charge that the defect held. A relaxation stops, often at its first step in the second functional, once it is predicted to gain under 4 meV more in the first or 8 meV in the second, and that gain is counted. One that runs out of steps may have up to 50 meV left. The size correction (after Kumagai and Oba) uses a static permittivity of 11 to 65 by axis. Of three sites it is on the one that is lowest at a charge of +2, by 0.05 and 0.37 eV in PBEsol. Its other charges were started only there, and on another site its levels may differ.", "Only the nearest neighbours are listed, so longer bonds may be left out."], "caution": "Some of these results are doubtful; see the notes after them.", "structure": {"cell": {"a": 3.855, "b": 19.414, "c": 6.598}, "sites": [["In", "4a", 0, 0.162, 0], ["As", "4a", 0, 0.3522, 0.0001], ["Se", "4a", 0, 0.0791, 0.3424], ["Se", "4a", 0, 0.2502, 0.6535], ["Se", "4a", 0, 0.4164, 0.3236]], "relaxed_in": "r²SCAN+rVV10", "starting_structure": "a calculated one from the Alexandria database"}, "values": {"host_band_gap_eV": 1.25, "stable_charges": [2, 0, -2], "further_charges_may_be_stable": true, "transition_levels": [{"charges": "+2/0", "above_valence_band_eV": 1.02, "below_conduction_band_eV": 0.23}, {"charges": "0/-2", "above_valence_band_eV": 1.12, "below_conduction_band_eV": 0.13}]}, "ground_state": {"method": "r²SCAN+rVV10", "program": "our DFT code", "energy_above_hull_meV_per_atom": 4, "magnetic_order": "none"}, "notes_on_the_results": {"notes": ["VASP then ran DD-RSH-CAM on seven of the defect's structures and on the perfect cell, with the atoms held. Those are the states that were stable in r²SCAN or might become so, and the hybrid hasn't tested any other charge. The valence-band top is the perfect cell's highest level, moved by r²SCAN's step from its k-point to the true top, and the gap of 1.2 eV is DD-RSH-CAM's by our DFT code. DD-RSH-CAM's share of exact exchange falls from 100% at short range to 8% at long range, which is the inverse of the crystal's electronic permittivity, and is half way between at 0.4 Å.", "As the Fermi level rises through the gap, the defect's charge goes from +2 to 0, then −2. (+2/0) lies 1.02 eV above the valence-band top and 0.23 eV below the conduction-band bottom. It takes more than one electron at once (negative U), and there the charge +1 lies 0.22 eV higher by a hydrogen-like estimate. (0/−2) lies 1.12 eV above the valence-band top and 0.13 eV below the conduction-band bottom. It takes more than one electron at once, but there the charge −1 lies 0.00 eV higher, so near that a negative U isn't shown.", "Counting from the valence-band top, the study from r²SCAN+rVV10's energies, in HSE06's gap of 1.2 eV, has (+2/0) at 0.82 eV; (0/−2) at 0.91 eV. That puts (+2/0) 0.40 eV and (0/−2) 0.31 eV below HSE06's conduction-band bottom.", "At a charge of +2, its 2 nearest As (at first 2.56 Å away) move about 0.3 Å outwards, and its nearest In (at first 2.77 Å away) moves about 0.35 Å outwards. At a charge of 0, its 2 nearest As (at first 2.56 Å away) move about 0.25 Å outwards, and its nearest In (at first 2.77 Å away) moves about 0.9 Å inwards. At a charge of −2, one In atom nearby moves 1.2 Å towards the site, and then has 2 As at 2.94 to 3.00 Å and 4 Se at 2.95 to 3.04 Å.", "That near the conduction-band bottom, and at so high a charge, (0/−2) may not lie in the gap at all, given the error of the correction for the cell's size.", "The remaining notes are on the crystal's structure and ground state.", "The crystal's relaxation moved far from the starting structure.", "At its size, the gap in r²SCAN+rVV10 is typically 20 to 40% too narrow, by our tests, and can be under half the real one."]}, "run_times": {"this_property": ["Our DFT code, r²SCAN DFPT permittivity and Born charges with their ground state (10 atoms, 135 k-points, 288-point k-mesh for the density and further k-points of its own for the field's response): 4.1 min on 4 vCPUs (AMD EPYC 9R45).", "Our DFT code, RPA@r²SCAN dielectric matrix at one q-point with its ground state (10 atoms, 4 k-points, 1,030 empty bands, 150 eV screening cutoff): 27 s on 16 vCPUs (AMD EPYC).", "Our DFT code, DD-RSH-CAM single point (10 atoms, 80 k-points): 3.0 min on 16 vCPUs (Intel Xeon).", "Our DFT code, DD-RSH-CAM's screened stand-in single point with band energies (10 atoms, 80 k-points, bands at 6 k-points): 2.4 min on 16 vCPUs (AMD EPYC).", "Our DFT code, r²SCAN single point, 2 runs (10 atoms): 11 s (36 k-points) and 25 s (144 k-points) on 4 vCPUs (AMD EPYC).", "Our DFT code, r²SCAN single point with band energies, 3 runs (10 atoms, 36 k-points): from 12 s (bands at 35 k-points) to 18 s (bands at 66 k-points) on 4 vCPUs (AMD EPYC), summing to 42 s.", "Our DFT code, HSE06 single point with band energies (10 atoms, 80 k-points, bands at 6 k-points): 5.1 min on 16 vCPUs (Intel Xeon).", "Our DFT code, r²SCAN single point with band energies (10 atoms, 135 k-points, bands at 4 k-points): 14 s on 4 vCPUs (Intel Xeon).", "Our DFT code, r²SCAN DFPT Γ-point phonons, permittivity and Born charges with their ground state (10 atoms, 135 k-points, 600-point k-mesh for the density and further k-points of its own for the field's response): 2.2 min on 16 vCPUs (Intel Xeon).", "pydefect, finite-size charge corrections, 33 runs: 1 to 3 s each on 4 vCPUs, summing to 79 s.", "Its runs, timed or not, include those on the perfect crystal, and the semilocal search for the defect's structures."]}}